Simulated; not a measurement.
{"formula": "ZnAlSbTe", "space_group": "R3m", "property": "dielectric response", "method": {"name": "r²SCAN perturbation theory for the field, and r²SCAN+rVV10 finite displacements for the vibrations, at 0 K", "program": "dft", "known_error": "In our tests against measurements, in r²SCAN, electronic permittivities of main-group and closed-shell compounds were typically 4% too high (65 crystals), and static ones under 20 were 4% off (85, mostly measured at room temperature)."}, "notes": ["The indices and the reflectance, at normal incidence, hold well below the gap and above the vibrations, and the polarisability is by Clausius and Mossotti's relation. A single permittivity is a mean over directions, and the single index and the reflectance follow from the mean electronic permittivity. The principal indices are listed lowest first, and the birefringence is their spread.", "Tensors have x along a and y in the plane of a and b, and a Born tensor is that of the atom at its site's listed position, with a row for each direction of the field.", "The listed frequencies are harmonic, at Γ and transverse, with each degenerate set given once. Stability away from Γ wasn't calculated.", "The static permittivity is for a cell that keeps its shape, so it leaves out any part from a piezoelectric strain.", "The values leave out spin–orbit coupling.", "The remaining notes are on the crystal's structure and ground state.", "The gap in r²SCAN+rVV10 is typically 20 to 30% too narrow, by our tests.", "With spin–orbit coupling a gap in r²SCAN+rVV10 is usually too narrow, so it needn't be nearer the real one than the gap without."], "values": {"static_permittivity": 11.1, "electronic_permittivity": 9.02, "ionic_permittivity": 2.03, "refractive_index": 3.0, "principal_refractive_indices": [2.993, 2.993, 3.025], "birefringence": 0.033, "reflectance_below_the_gap": 0.25, "electronic_polarisability_Å3_per_formula_unit": 19.9, "static_permittivity_tensor": [[11.0, 0, 0], [0, 11.0, 0], [0, 0, 11.2]], "electronic_permittivity_tensor": [[8.96, 0, 0], [0, 8.96, 0], [0, 0, 9.15]], "born_charges_e": [{"site": "Zn", "mean": 1.95, "tensor": [[1.94, 0, 0], [0, 1.94, 0], [0, 0, 1.96]]}, {"site": "Al", "mean": 1.98, "tensor": [[1.92, 0, 0], [0, 1.92, 0], [0, 0, 2.12]]}, {"site": "Sb", "mean": -1.8, "tensor": [[-1.88, 0, 0], [0, -1.88, 0], [0, 0, -1.63]]}, {"site": "Te", "mean": -2.13, "tensor": [[-1.98, 0, 0], [0, -1.98, 0], [0, 0, -2.44]]}], "infrared_active_frequencies_cm-1": [46, 143, 165, 197, 312, 324], "permittivity_that_each_adds": [0.02, 0.12, 0.86, 0.26, 0.3, 0.47], "other_optical_frequencies_cm-1": [], "highest_polar_longitudinal_frequency_cm-1": 337}, "structure": {"cell": {"a": 4.33, "c": 21.199}, "sites": [["Zn", "3a", 0, 0, 0], ["Al", "3a", 0, 0, 0.4969], ["Sb", "3a", 0, 0, 0.1229], ["Te", "3a", 0, 0, 0.6226]], "relaxed_in": "r²SCAN+rVV10", "starting_structure": "a calculated one from the Alexandria database"}, "ground_state": {"method": "r²SCAN+rVV10", "program": "dft", "energy_above_hull_meV_per_atom": 9, "magnetic_order": "none"}, "notes_on_the_results": {"notes": ["Of the 2.03 that the ions add to the mean permittivity, 0.86 comes from the vibration at 165 cm⁻¹ (kinetic energy 63% Zn and 37% Te), 0.47 from that at 324 cm⁻¹ (82% Al and 18% Sb) and 0.30 from that at 312 cm⁻¹ (91% Al). The lowest vibration that adds 0.1 or more is at 143 cm⁻¹ (57% Te, 31% Sb and 12% Zn), and adds 0.12. The polar vibrations' mean frequency, weighted by what each adds and taken over inverse squares, is 197 cm⁻¹. That leaves out those under 143 cm⁻¹, which together add only 0.02.", "The lowest optical vibration's kinetic energy is 46% Sb, 26% Te and 18% Zn, and the highest one's 82% Al and 18% Sb."]}, "run_times": {"this_property": ["r²SCAN+rVV10 finite-difference Γ-point phonons with their ground state (4 atoms, 196 k-points): 81 s on 16 vCPUs (AMD EPYC).", "r²SCAN DFPT permittivity and Born charges with their ground state (4 atoms, 196 k-points, 1,344-point k-mesh for the field's response in a reduced basis): 2.2 min on 16 vCPUs (AMD EPYC).", "Together these used 57 vCPU-minutes."]}}